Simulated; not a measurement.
{"title": "Co-reactant's ligand exchange, on α-cristobalite SiO₂(101) with 4.9 single silanols per nm²: first SiF₄ binds at O–H and loses F as HF; and in this step H₂O replaces the grafted group's F with OH, releasing HF", "sort": "co-reactant's ligand exchange", "process": "Steps of this sort occur in a co-reactant's half-cycle of atomic layer deposition. These molecules and this surface are one of many combinations that were calculated for comparison, and need not be a working process.", "equation": "O–SiF₃* + H₂O → O–SiF₂(OH)* + HF", "notation": "A star marks what is bound to the surface. The atoms before a grafted atom count the surface's hydrogens that its ligands have taken, and it may be bonded to more.", "surface": "α-cristobalite SiO₂(101) with 4.9 single silanols per nm², carrying the product of O–H* + SiF₄ → O–SiF₃* + HF. Its Si atom is bonded to one O of the face's own", "molecules": ["SiF₄, silicon tetrafluoride", "H₂O, water", "HF, hydrogen fluoride"], "series": [{"series": "on several surfaces: first SiF₄ binds at X–H and loses F as HF; and in this step H₂O replaces the grafted group's F with OH, releasing HF", "what_changes": "the surface", "here": "α-cristobalite SiO₂(101) with 4.9 single silanols per nm²"}, {"series": "on α-cristobalite SiO₂(101) with 4.9 single silanols per nm²: first MF₄ binds at O–H and loses F as HF; and in this step H₂O replaces the grafted group's F with OH, releasing HF", "what_changes": "the central atom M", "here": "Si"}, {"series": "on α-cristobalite SiO₂(101) with 4.9 single silanols per nm²: first SiL₄ binds at O–H and loses L as HL; and in this step H₂O replaces the grafted group's L with OH, releasing HL", "what_changes": "the ligand L", "here": "F"}, {"series": "on α-cristobalite SiO₂(101) with 4.9 single silanols per nm²: first SiF₄ binds at O–H and loses F as HF; and in this step HY replaces the grafted group's F with Y, releasing HF", "what_changes": "the molecule HY", "here": "H₂O"}, {"series": "on α-cristobalite SiO₂(101) with 4.9 single silanols per nm²: first SiF₄ binds at O–H and loses F as HF; and in this step H₂O replaces the grafted group's F with OH, releasing HF, with or without a helper, whose own adsorption counts in energies from the gas", "what_changes": "the helping molecule", "here": "none"}], "method": {"slab": "The slab was cut from the bulk crystal, with two sheets of tetrahedra. Its lowest layers are held at the bulk's places, and their cut bonds are capped with H. Its top was annealed with the learned potential PET-MAD-S 1.6, and r²SCAN+rVV10 then chose among several forms. The cell has r²SCAN+rVV10's own lattice constants. For this record DFT relaxed all but the 40 held atoms of the slab's 115 (Si₃₃H₁₅O₆₄F₃), in a periodic cell of 12.86 by 12.86 Å at 99° (1.63 nm²) that is 25 Å high. Any DFT that went into making the slab beforehand, as for its lattice constants, was done in our DFT code, another plane-wave PAW code.", "dft": "Plane-wave PAW DFT in VASP 6.6.1, with a cutoff of 500 eV, the Γ point alone, Gaussian smearing of 0.01 eV and a dipole correction. Each gas is one molecule in a box, at the same cutoff. The PAW datasets are VASP's F_GW_new, H_GW, O_GW_new and Si, whose projectors are applied in real space on slabs. Structures were converged on r²SCAN+rVV10's own forces, to 0.03 eV/Å unless a doubt says otherwise, by our optimiser, in which a learned potential only chooses the next point. Each energy is then a single point from a fresh start, with its total moment held at a whole number. Where a closed shell on a slab had orbitals that polarise easily, or a narrow gap, a start with opposed moments was tried too, and a triplet if that won, if the gap was narrow or, in r²SCAN+rVV10, if one atom had filled and empty levels close together. A molecule with a small gap was tried at other total moments. Other methods began from r²SCAN+rVV10's moments, and on a slab kept an open shell's total. The lowest state is given, and that search can miss a lower one. The values in HSE06-D3(BJ), rev-vdW-DF2 and RPBE are such single points on r²SCAN+rVV10's structures, and not those methods' own minima or saddles. RPBE has no dispersion term, so can put a state that dispersion binds, as it does a large adsorbed molecule, far too high. Short launches in RPBE start each run, seed its spins, and print the charges of r²SCAN+rVV10's orbitals, which they then hold still. Their energies and forces, of which VASP can warn, aren't used.", "search": "Paths were searched with the potential PET-MAD (PET-MAD-S 1.6, learned from r²SCAN without spin), with D3(BJ) added. From 7 choices of reacting atoms it relaxed 203 poses with the bonds half made, tried to climb from 32 of them to saddles, and drove the bonds from 20 other starts, and found 46 paths, repeats included. The choices were of these sorts: at the grafted Si, with the molecule's hydrogen going straight to the F; at the grafted Si, with the molecule's proton passed on by an OH bonded to one Si. A second learned potential made 181 further searches for saddles and relaxed 200 poses of the adsorbed gas. The path that is given began as the second potential's proposal. 5 of the lowest paths were then tried in DFT. The record gives one that runs downhill from the gas if there is one, and otherwise the lowest, preferring those without side reactions. Each saddle has a negative curvature in DFT, and was followed down on both sides. A lower path, or another reaction altogether, may exist. Any barrier between the gas and the path's start wasn't searched for in DFT.", "clusters": "A value “on a cluster” is the slab's in HSE06-D3(BJ), plus the named method's less HSE06-D3(BJ)'s on H7F3O3Si2, which is cut from each structure around the reacting atoms, with H on its 4 cut bonds. A gas is its own cluster. Those runs are PySCF's, all-electron and scalar-relativistic (X2C), with density fitting and no counterpoise correction. The functionals are in x2c-TZVPPall with added diffuse functions, and the VV10 and rVV10 terms are evaluated on densities that were converged without them. CCSD(T) is on restricted Hartree–Fock orbitals in x2c-TZVPPall, with a frozen core, and without the empty natural orbitals that MP2 and HSE06 hardly fill. MP2 adds those orbitals and the step to x2c-QZVPPall with diffuse functions, without extrapolating. Whatever the cluster leaves out, such as most of a molecule's binding by dispersion, stays the hybrid's. As a test of the cut, the change from r²SCAN+rVV10 to HSE06-D3(BJ) in the barrier differs by 0.03 eV between cluster and slab, or 4% of that value. In six other cases, ωB97M-V's values on a cluster lay a mean 0.07 eV (6%) from its values on the whole slab in our DFT code, mostly binding more, and 0.19 eV (25%) for one adsorption.", "zero_point_terms": "They are harmonic, from the vibrations of 11 atoms at and around the reacting bonds, with all the others held. Each is for r²SCAN+rVV10's own states, and needn't suit a method whose value is between others. DFT's are from central differences of 0.03 Å, which soften the turning of an X–H, so that a free H₂'s or HF's reads up to about 200i cm⁻¹. "}, "known_errors": ["This sort of step missed our check against measurements. Against 4 measured apparent activation energies, of silanes with silica's OH and of water with Al–CH₃, with zero-point terms added, r²SCAN+rVV10 was off by 0.27 eV on average (31% of their mean size), and too low in 2. On the same structures the error was 0.26 eV (30%) in HSE06-D3(BJ), 0.28 eV (33%) in rev-vdW-DF2, 0.48 eV (56%) in RPBE. Of 5 differences over 0.3 eV between those cases, r²SCAN+rVV10 had the right sign in 3, and was off by 0.45 eV (55%) on average. One reference was measured in supercritical CO₂, and one is our slope through two measured rates. No barrier of a metal precursor, or on a nitride, was checked. As a rough test of energies, one molecule's ligand exchanges in r²SCAN+rVV10 released this share of a whole cycle's measured heat, which includes the film's condensation: 72% for Al₂O₃. These checks, and any counts of repeated searches, are from calculations in our DFT code, another code. On our DFT code's structures for 81 cases, VASP's barriers and energies differed from that code's by a mean 0.016 eV in r²SCAN+rVV10 (1.4% of their mean size), by 0.009 eV or less in HSE06-D3(BJ) and RPBE (under 1%), and by 0.031 eV in rev-vdW-DF2 (3%). In the 38 quickest of 64 cases that were repeated whole, r²SCAN+rVV10's values differed by a median 0.013 eV (1%). But three of those searches ended with another path or site, and had values up to fourfold, or 1.5 eV, apart.", "In 97 random steps of this kind, searched with one potential, a second search with twice the tries found a path more than 0.1 eV lower, or one with no barrier, in 16, where barriers averaged 0.9 eV. Three slower ones hadn't ended, and neither search can find a mechanism that wasn't among its routes.", "In our DFT code, a finer k-mesh moved barriers and reaction energies by under 0.01 eV on average (under 1%), and by 0.17 eV at most.", "Energies are electronic ones, extrapolated to no smearing, with no zero-point, thermal or entropy terms and no spin–orbit coupling. They hold for this slab and coverage, and the slab's size wasn't varied for this case."], "doubts": ["Some of these results are doubtful; see the notes after them."], "reacting_bonds": {"site_and_mechanism": "at the grafted Si, with the molecule's proton passed on by an OH bonded to one Si", "bonds_to_form": ["Si112–O116", "H117–O97", "H101–F113"], "bonds_to_break": ["O116–H117", "O97–H101", "Si112–F113"]}, "outcome": "One saddle was found on the path. The path's largest rise is from the adsorbed complex to the products apart.", "values": [{"quantity": "barrier", "definition": "The energy of the saddle less that of the adsorbed complex. The path itself starts 0.41 eV above the latter, and no barrier between those two was calculated.", "eV": {"r²SCAN+rVV10": 0.75, "CCSD(T) on a cluster": 1.11, "HSE06-D3(BJ)": 0.88, "rev-vdW-DF2": 0.74, "RPBE": 1.16, "ωB97M-V on a cluster": 0.95}, "agreement": "The slab's 3 methods with dispersion span 0.14 eV, or 19% of r²SCAN+rVV10's value.", "zero_point_term_to_add_eV": {"r²SCAN+rVV10": -0.11}}, {"quantity": "saddle's energy from the gas", "definition": "The energy of the saddle less that of the reactants apart. It's negative where the saddle lies below the gas's level.", "eV": {"r²SCAN+rVV10": 0.0, "CCSD(T) on a cluster": 0.37, "HSE06-D3(BJ)": 0.15, "rev-vdW-DF2": 0.05, "RPBE": 0.76, "ωB97M-V on a cluster": 0.22}, "agreement": "The slab's 3 methods with dispersion span 0.15 eV.", "zero_point_term_to_add_eV": {"r²SCAN+rVV10": 0.0}}, {"quantity": "reverse barrier", "definition": "The energy of the saddle less that of the path's end.", "eV": {"r²SCAN+rVV10": 0.58, "CCSD(T) on a cluster": 0.83, "HSE06-D3(BJ)": 0.7, "rev-vdW-DF2": 0.59, "RPBE": 0.8, "ωB97M-V on a cluster": 0.72}, "agreement": "The slab's 3 methods with dispersion span 0.12 eV, or 21% of r²SCAN+rVV10's value.", "zero_point_term_to_add_eV": {"r²SCAN+rVV10": -0.09}}, {"quantity": "largest rise", "definition": "Each method's own largest rise from one state to a later one, between the reactants and the products, among the states that it calculated. In r²SCAN+rVV10 it's from the adsorbed complex to the products apart.", "eV": {"r²SCAN+rVV10": 0.9, "CCSD(T) on a cluster": 1.11, "HSE06-D3(BJ)": 0.88, "rev-vdW-DF2": 0.81, "RPBE": 1.16, "ωB97M-V on a cluster": 0.95}, "agreement": "The slab's 3 methods with dispersion span 0.09 eV, or 10% of r²SCAN+rVV10's value.", "zero_point_term_to_add_eV": {"r²SCAN+rVV10": -0.11}}, {"quantity": "adsorption energy", "definition": "The energy of the adsorbed complex less that of the reactants apart. It's negative where the gas binds, before it reacts. Only places near the reacting sites were searched.", "eV": {"r²SCAN+rVV10": -0.75, "CCSD(T) on a cluster": -0.73, "HSE06-D3(BJ)": -0.73, "rev-vdW-DF2": -0.69, "RPBE": -0.4, "ωB97M-V on a cluster": -0.74}, "agreement": "The slab's 3 methods with dispersion agree on the sign, and span 0.06 eV, or 8% of r²SCAN+rVV10's value. RPBE, without dispersion, has the same sign as r²SCAN+rVV10.", "zero_point_term_to_add_eV": {"r²SCAN+rVV10": 0.11}}, {"quantity": "reaction energy", "definition": "The energy of the products apart less that of the reactants apart. It's negative where the step releases energy. The surface after was relaxed from this path's end, and may not be in its lowest form.", "eV": {"r²SCAN+rVV10": 0.15, "CCSD(T) on a cluster": 0.15, "HSE06-D3(BJ)": 0.09, "rev-vdW-DF2": 0.12, "RPBE": 0.3, "ωB97M-V on a cluster": 0.13}, "agreement": "The slab's 3 methods with dispersion agree on the sign, and span 0.06 eV, or 40% of r²SCAN+rVV10's value. RPBE, without dispersion, has the same sign as r²SCAN+rVV10.", "zero_point_term_to_add_eV": {"r²SCAN+rVV10": 0.01}}, {"quantity": "reaction energy to the lowest product found", "definition": "The same equation's energy, to the lowest product of a separate search over sites and conformers, which a learned potential proposed and DFT relaxed. No path to that product was calculated. This case's series take this value. Its route or site, before it relaxed: at the grafted Si, with the molecule's proton passed on by an OH bonded to one Si. In it O98 is bonded to H117 and Si74; Si112 is bonded to F114, F115, O105 and O116; O116 is bonded to H118 and Si112; H117 is bonded to O98.", "eV": {"r²SCAN+rVV10": 0.07, "HSE06-D3(BJ)": 0.04, "rev-vdW-DF2": 0.05, "RPBE": 0.21}, "agreement": "The slab's 3 methods with dispersion agree on the sign, and span 0.03 eV. RPBE, without dispersion, has the same sign as r²SCAN+rVV10."}, {"quantity": "reaction energy before anything leaves", "definition": "The energy of the path's end less that of the reactants apart.", "eV": {"r²SCAN+rVV10": -0.57, "CCSD(T) on a cluster": -0.46, "HSE06-D3(BJ)": -0.56, "rev-vdW-DF2": -0.54, "RPBE": -0.04, "ωB97M-V on a cluster": -0.5}, "agreement": "The slab's 3 methods with dispersion agree on the sign, and span 0.03 eV, or 5% of r²SCAN+rVV10's value. RPBE, without dispersion, has the same sign as r²SCAN+rVV10.", "zero_point_term_to_add_eV": {"r²SCAN+rVV10": 0.09}}, {"quantity": "desorption energy of what leaves", "definition": "The energy of the products apart less that of the path's end. It includes the surface's relaxation afterwards, and no barrier to it was searched for.", "eV": {"r²SCAN+rVV10": 0.73, "CCSD(T) on a cluster": 0.61, "HSE06-D3(BJ)": 0.65, "rev-vdW-DF2": 0.66, "RPBE": 0.34, "ωB97M-V on a cluster": 0.63}, "agreement": "The slab's 3 methods with dispersion agree on the sign, and span 0.08 eV, or 11% of r²SCAN+rVV10's value. RPBE, without dispersion, has the same sign as r²SCAN+rVV10.", "zero_point_term_to_add_eV": {"r²SCAN+rVV10": -0.09}}], "rate_constants": {"about": "log₁₀ of rates in s⁻¹ over one saddle at one site, by harmonic transition-state theory. Each takes its method's energies, and r²SCAN+rVV10's quantum vibrations of the atoms that the zero-point terms cover, with those under 50 cm⁻¹ raised to that. The spread is that of the methods with dispersion. It isn't the whole error, since tunnelling, other paths, anharmonic motion and the other atoms' entropy are left out. None is given where a barrier is too low for the theory, or from a molecule that the method binds by under 3kT. They haven't been checked against measurements, and aren't rates of growth or etching.", "tables": [{"of": "From the gas over the saddle. It's for a free site and an ideal gas at 1 Torr, and holds while adsorbed molecules mostly desorb again. None is given where they would mostly fill the site. The products lie above this saddle, so the whole step can be far slower.", "rates": [{"celsius": 100, "log10_per_second": {"r²SCAN+rVV10": 1.1, "CCSD(T) on a cluster": -3.9, "HSE06-D3(BJ)": -0.8, "rev-vdW-DF2": 0.5, "RPBE": -9.1, "ωB97M-V on a cluster": -1.7}, "spread_in_decades": 5.0}, {"celsius": 200, "log10_per_second": {"r²SCAN+rVV10": 0.9, "CCSD(T) on a cluster": -3.0, "HSE06-D3(BJ)": -0.6, "rev-vdW-DF2": 0.4, "RPBE": -7.1, "ωB97M-V on a cluster": -1.3}, "spread_in_decades": 3.9}, {"celsius": 300, "log10_per_second": {"r²SCAN+rVV10": 0.8, "CCSD(T) on a cluster": -2.4, "HSE06-D3(BJ)": -0.4, "rev-vdW-DF2": 0.4, "RPBE": -5.8, "ωB97M-V on a cluster": -1.0}, "spread_in_decades": 3.2}, {"celsius": 400, "log10_per_second": {"r²SCAN+rVV10": 0.7, "CCSD(T) on a cluster": -2.0, "HSE06-D3(BJ)": -0.3, "rev-vdW-DF2": 0.4, "RPBE": -4.9, "ωB97M-V on a cluster": -0.8}, "spread_in_decades": 2.7}]}, {"of": "From the adsorbed complex over the saddle. The molecule can desorb instead, so this doesn't rank gases by how readily they react. The products lie above this saddle, so the whole step can be far slower.", "rates": [{"celsius": 100, "log10_per_second": {"r²SCAN+rVV10": 2.9, "CCSD(T) on a cluster": -1.9, "HSE06-D3(BJ)": 1.2, "rev-vdW-DF2": 3.0, "RPBE": -2.6, "ωB97M-V on a cluster": 0.2}, "spread_in_decades": 4.9}, {"celsius": 200, "log10_per_second": {"r²SCAN+rVV10": 4.6, "CCSD(T) on a cluster": 0.8, "HSE06-D3(BJ)": 3.2, "rev-vdW-DF2": 4.7, "RPBE": 0.2, "ωB97M-V on a cluster": 2.5}, "spread_in_decades": 3.9}, {"celsius": 300, "log10_per_second": {"r²SCAN+rVV10": 5.7, "CCSD(T) on a cluster": 2.6, "HSE06-D3(BJ)": 4.6, "rev-vdW-DF2": 5.8, "RPBE": 2.1, "ωB97M-V on a cluster": 3.9}, "spread_in_decades": 3.2}, {"celsius": 400, "log10_per_second": {"r²SCAN+rVV10": 6.5, "CCSD(T) on a cluster": 3.8, "HSE06-D3(BJ)": 5.5, "rev-vdW-DF2": 6.5, "RPBE": 3.4, "ωB97M-V on a cluster": 5.0}, "spread_in_decades": 2.7}]}, {"of": "Backwards from the path's end over the saddle. The molecule can desorb instead, so this doesn't rank gases by how readily they react.", "rates": [{"celsius": 100, "log10_per_second": {"r²SCAN+rVV10": 5.3, "CCSD(T) on a cluster": 1.8, "HSE06-D3(BJ)": 3.6, "rev-vdW-DF2": 5.1, "RPBE": 2.2, "ωB97M-V on a cluster": 3.4}, "spread_in_decades": 3.5}, {"celsius": 200, "log10_per_second": {"r²SCAN+rVV10": 6.6, "CCSD(T) on a cluster": 3.9, "HSE06-D3(BJ)": 5.3, "rev-vdW-DF2": 6.4, "RPBE": 4.2, "ωB97M-V on a cluster": 5.1}, "spread_in_decades": 2.7}, {"celsius": 300, "log10_per_second": {"r²SCAN+rVV10": 7.5, "CCSD(T) on a cluster": 5.2, "HSE06-D3(BJ)": 6.4, "rev-vdW-DF2": 7.3, "RPBE": 5.5, "ωB97M-V on a cluster": 6.2}, "spread_in_decades": 2.3}, {"celsius": 400, "log10_per_second": {"r²SCAN+rVV10": 8.1, "CCSD(T) on a cluster": 6.2, "HSE06-D3(BJ)": 7.2, "rev-vdW-DF2": 8.0, "RPBE": 6.4, "ωB97M-V on a cluster": 7.0}, "spread_in_decades": 1.9}]}]}, "notes": ["HSE06-D3(BJ)'s exact exchange is on VASP's coarser grid (PRECFOCK = Fast). "], "states": {"about": "All of these are r²SCAN+rVV10's, unless a key names another method. An atom's number is its place in the cell, and a bonded neighbour is any atom within about 1.3 times the sum of the covalent radii, which at a saddle can be a mere contact. Energies count from the surface before the step, with any arriving gas far away. An imaginary wavenumber is from DFT's curvature along a direction that the optimiser's model gave, so its size is roughly a lower limit. Stiff vibrations are the harmonic ones above 1300 cm⁻¹, of the atoms around the reacting bonds alone. A slab's gap and edges are those of the whole thin slab at its k-points, surface states and underside included, so they aren't the material's own. Where a molecule has no bound empty level, its LUMO is a state of its box. The dipole is the whole cell's, and is positive where its positive end is on top. Bader's charges are from VASP's smooth valence density, in basins that critic2 found, and in tests lay up to 0.23 e from those of our DFT code (about 6% of Si's, and 10% of H's). ", "in_order": [{"state": "the surface before the step", "is": "a minimum", "lengths_Å": {"H101–F113": 4.1, "O97–H101": 0.97, "Si112–F113": 1.57}, "stiff_vibrations_per_cm": [3753], "bonded_neighbours_Å": {"O97": "H101 0.97, Si73 1.62", "H101": "O97 0.97", "Si112": "F114 1.56, F113 1.57, F115 1.58, O105 1.59", "F113": "Si112 1.57"}, "bader_charges_e": {"O97": -1.48, "H101": 0.68, "Si112": 3.28, "F113": -0.83}, "gap_eV": {"r²SCAN+rVV10": 6.67, "HSE06-D3(BJ)": 7.75}, "band_edges_from_the_vacuum_eV": {"r²SCAN+rVV10": {"highest_filled": -8.27, "lowest_empty": -1.59}, "HSE06-D3(BJ)": {"highest_filled": -9.2, "lowest_empty": -1.45}}, "dipole_e_Å": -0.11}, {"state": "the arriving gas", "is": "a molecule of H₂O", "lengths_Å": {"O116–H117": 0.96}, "stiff_vibrations_per_cm": [1629, 3778, 3882], "bonded_neighbours_Å": {"O116": "H117 0.96, H118 0.96", "H117": "O116 0.96"}, "bader_charges_e": {"O116": -1.25, "H117": 0.62}, "homo_lumo_gap_eV": {"r²SCAN+rVV10": 7.19, "HSE06-D3(BJ)": 7.95}}, {"state": "the adsorbed complex", "is": "a minimum off the path, the lowest that was found with the gas whole, which may lie at another site", "energy_eV": -0.75, "lengths_Å": {"O116–H117": 0.98, "H117–O106": 1.75, "O116–H104": 1.76}, "stiff_vibrations_per_cm": [1658, 3400, 3742, 3831], "bonded_neighbours_Å": {"H104": "O100 0.98", "O106": "H109 0.97, Si82 1.64", "O116": "H118 0.96, H117 0.98", "H117": "O116 0.98"}, "bader_charges_e": {"H104": 0.7, "O106": -1.47, "O116": -1.32, "H117": 0.69, "sum over the atoms from the gas": 0.03}, "gap_eV": {"r²SCAN+rVV10": 6.51, "HSE06-D3(BJ)": 7.49}, "dipole_e_Å": 0.25}, {"state": "the path's start", "is": "a minimum", "energy_eV": -0.33, "lengths_Å": {"Si112–O116": 1.79, "H117–O97": 1.55, "H101–F113": 1.82, "O116–H117": 1.01, "O97–H101": 0.98, "Si112–F113": 1.71}}, {"state": "the saddle", "is": "a saddle", "energy_eV": 0.0, "lengths_Å": {"Si112–O116": 1.68, "H117–O97": 1.11, "H101–F113": 1.24, "O116–H117": 1.32, "O97–H101": 1.13, "Si112–F113": 2.0}, "angles_deg": {"H117–O116–Si112": 121, "F113–Si112–O116": 81, "O116–H117–O97": 156, "H101–O97–H117": 87, "O97–H101–F113": 156, "Si112–F113–H101": 113}, "imaginary_wavenumber_per_cm": 557, "stiff_vibrations_per_cm": [1514, 1599, 2142, 3617], "bonded_neighbours_Å": {"O97": "H117 1.11, H101 1.13, Si73 1.65", "H101": "O97 1.13, F113 1.24", "Si112": "F115 1.58, F114 1.61, F113 2.00, O105 1.62, O116 1.68", "F113": "H101 1.24, Si112 2.00", "O116": "H118 0.97, Si112 1.68", "H117": "O97 1.11"}, "bader_charges_e": {"O97": -1.47, "H101": 0.7, "Si112": 3.28, "F113": -0.8, "O116": -1.46, "H117": 0.69}, "gap_eV": {"r²SCAN+rVV10": 6.7, "HSE06-D3(BJ)": 7.83}, "dipole_e_Å": -0.52}, {"state": "the path's end", "is": "a minimum", "energy_eV": -0.57, "lengths_Å": {"Si112–O116": 1.62, "H117–O97": 0.99, "H101–F113": 0.96, "O116–H117": 1.66, "O97–H101": 1.61, "Si112–F113": 3.4}, "stiff_vibrations_per_cm": [3181, 3286, 3412], "bonded_neighbours_Å": {"O97": "H117 0.99, Si73 1.63", "H101": "F113 0.96", "Si112": "F115 1.57, F114 1.58, O105 1.61, O116 1.62", "F113": "H101 0.96", "O116": "H118 0.98, Si112 1.62", "H117": "O97 0.99"}, "bader_charges_e": {"O97": -1.51, "H101": 0.76, "Si112": 3.26, "F113": -0.8, "O116": -1.49, "H117": 0.7}, "gap_eV": {"r²SCAN+rVV10": 6.67, "HSE06-D3(BJ)": 7.79}, "dipole_e_Å": -0.37}, {"state": "the surface after the step", "is": "a minimum", "lengths_Å": {"Si112–O116": 1.61, "H117–O97": 0.98, "O116–H117": 1.73}, "stiff_vibrations_per_cm": [3386, 3495], "bonded_neighbours_Å": {"O97": "H117 0.98, Si73 1.60", "Si112": "F115 1.57, F114 1.58, O105 1.61, O116 1.61", "O116": "H118 0.98, Si112 1.61", "H117": "O97 0.98"}, "bader_charges_e": {"O97": -1.52, "Si112": 3.26, "O116": -1.5, "H117": 0.7}, "gap_eV": {"r²SCAN+rVV10": 6.54, "HSE06-D3(BJ)": 7.61}, "band_edges_from_the_vacuum_eV": {"r²SCAN+rVV10": {"highest_filled": -8.2, "lowest_empty": -1.66}, "HSE06-D3(BJ)": {"highest_filled": -9.14, "lowest_empty": -1.53}}, "dipole_e_Å": -0.18}, {"state": "the leaving gas", "is": "a molecule of HF", "lengths_Å": {"H101–F113": 0.92}, "stiff_vibrations_per_cm": [4050], "bonded_neighbours_Å": {"H101": "F113 0.92", "F113": "H101 0.92"}, "bader_charges_e": {"H101": 0.75, "F113": -0.75}, "homo_lumo_gap_eV": {"r²SCAN+rVV10": 9.72, "HSE06-D3(BJ)": 10.73}}]}, "structures": {"about": "Positions in Å of the reacting groups and the atoms that hold them, with the vacuum along +z. The slab is periodic in its plane, so two bonded atoms may be printed a cell apart. The minima and saddles are r²SCAN+rVV10's.", "the path's start": "Si73 4.86 7.35 12.34; O97 4.75 7.78 13.92; H101 4.05 8.40 14.18; O105 4.87 11.71 14.25; Si112 5.30 10.81 15.55; F113 3.93 9.82 15.32; F114 6.79 11.46 15.73; F115 4.77 11.27 16.97; O116 6.18 9.26 15.40; H117 5.72 8.53 14.87; H118 7.14 9.25 15.19", "the saddle": "Si73 4.86 7.36 12.34; O97 4.73 7.87 13.91; H101 4.04 8.68 14.28; O105 4.91 11.71 14.28; Si112 5.31 10.76 15.52; F113 3.72 9.69 14.93; F114 6.66 11.50 16.00; F115 4.45 10.93 16.83; O116 6.08 9.28 15.25; H117 5.53 8.36 14.48; H118 7.05 9.28 15.22", "the path's end": "Si73 4.85 7.39 12.39; O97 4.66 7.96 13.90; H101 3.47 8.77 14.62; O105 5.01 11.62 14.26; Si112 5.89 11.05 15.48; F113 2.95 9.35 15.18; F114 7.21 11.89 15.64; F115 5.04 11.21 16.79; O116 6.28 9.49 15.29; H117 5.37 8.44 14.39; H118 7.19 9.21 15.07"}, "notes_on_the_results": {"doubts": ["The path's start lies 0.41 eV above the adsorbed complex. No path up to it was converged, so a higher saddle may lie there. Or a much easier way may start from that complex."]}, "run_times": ["search for the lowest product with the learned potential PET-MAD and D3(BJ), 2 runs (117 to 118 atoms): 306 to 566 s each on 16 vCPUs (AMD EPYC, Intel Xeon).", "first guesses at the step's saddles with the learned potential PET-MAD and D3(BJ), 2 runs (117 to 118 atoms): 597 to 671 s each on 16 vCPUs (AMD EPYC).", "relaxations with a learned potential, and not DFT, 3 runs (115 to 118 atoms): 37 to 55 s each on one shared H100.", "checks of the proposed structures with the learned potential PET-MAD and D3(BJ), 3 runs (117 to 118 atoms): 28 to 395 s each on 8 vCPUs (AMD EPYC, Intel Xeon).", "search for the step's paths with the learned potential PET-MAD and D3(BJ) (118 atoms): 7,536 s on 16 vCPUs (AMD EPYC).", "searches for saddles and their ends with a learned potential, and not DFT, 3 runs (118 atoms): 22 to 182 s each on one shared H100.", "single points of a molecule or a capped cluster in HSE06-D3(BJ), ωB97M-V, r²SCAN+rVV10, in a triple-zeta basis, in PySCF, 7 runs (2 to 15 atoms): 6 to 102 s each on 8 vCPUs (AMD EPYC, Intel Xeon).", "CCSD(T) of a molecule or a capped cluster in a triple-zeta basis, with MP2 in a quadruple-zeta one, in PySCF, 5 runs (12 to 15 atoms): 138 to 383 s each on 16 vCPUs (AMD EPYC, Intel Xeon).", "CCSD(T) of a molecule or a capped cluster in a triple-zeta basis, with MP2 in a quadruple-zeta one, in PySCF, 2 runs (2 to 3 atoms): 6 to 9 s each on 8 vCPUs (AMD EPYC, Intel Xeon)."]}